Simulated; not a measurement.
{"formula": "La2RuRh3", "space_group": "P6_3/mmc", "property": "electric field gradients and quadrupole couplings", "method": {"name": "r²SCAN", "program": "dft", "known_error": "In our tests on 74 crystals, 83 quadrupole couplings of various elements lay typically 10% from the measured ones, and within 25% four times in five, though small ones can be far off."}, "notes": ["The gradients are for atoms at rest. Vzz is the tensor's principal value of largest size. A coupling is the size of eQVzz/h, for the isotope's tabulated quadrupole moment Q (Stone, IAEA, INDC(NDS)-0833, 2021)."], "caution": "Some of these results are doubtful; see the notes after them.", "structure": {"cell": {"a": 5.434, "c": 8.787}, "sites": [["La", "4f", "1/3", "2/3", 0.0684], ["Ru", "2a", 0, 0, 0], ["Rh", "6h", 0.8348, 0.6696, 0.25]], "relaxed_in": "r²SCAN", "starting_structure": "a guess, made by putting other elements into a known structure and scaling its cell"}, "values": {"sites": {"La": {"Vzz_1e21_V_per_m2": 3.81, "asymmetry": 0.0, "Vzz_axis": "along c (towards a neighbouring La)", "isotope": "139La", "quadrupole_coupling_size_MHz": 19.0, "highest_NQR_line_MHz": 4.07}, "Ru": {"Vzz_1e21_V_per_m2": -3.06, "asymmetry": 0.0, "isotope": "101Ru", "quadrupole_coupling_size_MHz": 34.0, "highest_NQR_line_MHz": 10.2}, "Rh": {"Vzz_1e21_V_per_m2": -8.3, "asymmetry": 0.17}}}, "ground_state": {"method": "r²SCAN", "program": "dft", "energy_above_hull_meV_per_atom": 86, "magnetic_order": "none"}, "notes_on_the_results": {"notes": ["At Ru and Rh, a coarser mesh of k-points may change the gradient by up to a quarter, or by 0.04 × 10²¹ V/m² where it is small."]}, "run_times": {"this_property": ["r²SCAN single point with electric field gradients (12 atoms, 1,152 k-points): 12 s on 16 vCPUs (Intel Xeon).", "r²SCAN single point with electric field gradients (12 atoms, 486 k-points): 23 s on 4 vCPUs (AMD EPYC).", "Together these used 4.7 vCPU-minutes."]}}